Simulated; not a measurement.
{"formula": "CoGaAlS4", "space_group": "P4_122", "property": "altermagnetism and spin splitting", "method": {"name": "r²SCAN", "program": "dft", "known_error": "Its classing of a given order agreed with a second analysis for all 137 antiferromagnets in our tests, so it is as sure as the calculated order and structure."}, "notes": ["The remaining notes are on the crystal's structure and ground state.", "r²SCAN can choose the wrong magnetic order, or give one to a crystal that really has none."], "caution": "The crystal's structure or ground state is in some doubt; see the notes after the results.", "values": {"is_altermagnet": false, "largest_spin_moment_within_a_sphere_μB": 2.42, "best_other_order_less_best_altermagnet_meV_per_magnetic_atom": -10}, "structure": {"cell": {"a": 7.082, "c": 9.965}, "sites": [["Co", "4a", 0, 0.2443, 0], ["Ga", "4c", 0.2531, 0.2531, 0.375], ["Al", "4b", 0.5, 0.244, 0], ["S", "8d", 0.0138, 0.2531, 0.7565], ["S", "8d", 0.2529, 0.479, 0.9909]], "relaxed_in": "r²SCAN", "starting_structure": "a calculated one from the Open Quantum Materials Database"}, "ground_state": {"method": "r²SCAN", "program": "dft", "energy_above_hull_meV_per_atom": 45, "magnetic_order": "antiferromagnetic"}, "notes_on_the_results": {"notes": ["In the calculated order, spins are opposed in all of the Co–Co pairs at 3.49 Å. The real crystal's pattern can be another.", "It isn't an altermagnet, since a translation takes one spin's atoms to the other's, which makes the two spins' bands the same at every k-point. Of the orders that were searched, the best altermagnet lies 10 meV per Co higher. That compares the best order of each sort on the structure and k-points of the search's rougher runs, and so leaves out what each gains by relaxing.", "The remaining notes are on the crystal's structure and ground state.", "Without a U, the gap in r²SCAN of a compound with moments on an open d shell can be several times too narrow."]}}